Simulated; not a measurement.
{"formula": "Hf2Pd2Au2InAl", "space_group": "P-4m2", "property": "optical response and colour of a metal", "method": {"name": "r²SCAN", "program": "dft", "known_error": "In our tests on 21 metals, its reflectance near 633 nm missed the measured one by 4 percentage points in the median, but by 19 to 28 in copper, TiN and AuAl₂, and in an earlier test by 38 in VN."}, "notes": ["The spectrum is that of independent particles, without local fields or spin–orbit coupling. The free electrons' damping isn't calculated, but taken as 0.1 eV. The transitions between bands are smeared by 0.1 eV, and their lifetimes, which would smooth peaks and dips, are left out.", "A reflectance is a flat surface's at normal incidence, and the colour is that of its mirror reflection in daylight. They and ε are means over polarisations. The film is free-standing and has that mean ε, and the sunlight is AM1.5G. The sphere is far smaller than the wavelength, and a value for a range is a mean over photon energy. The dip is the lowest clear local minimum from 390 to 750 nm, and its place is only rough.", "r²SCAN puts the filled d bands of Au too high, so any transitions from them begin too low, in a true metal by some tenths of an eV.", "The lowest plasmon is taken as the first energy at which ε₁ rises through zero with an ε₂ under 2, or under 5 if that zero is sharp. The strongest peak of energy loss can lie far higher. Over 8 eV ε₁ often grazes zero, so the plasmon can be many eV wide, and another zero could have counted. Its energy hasn't been tested against measurement."], "structure": {"cell": {"a": 4.589, "c": 6.703}, "sites": [["Hf", "1a", 0, 0, 0], ["Hf", "1c", 0.5, 0.5, 0.5], ["Pd", "2g", 0, 0.5, 0.2696], ["Au", "2g", 0, 0.5, 0.7375], ["In", "1b", 0.5, 0.5, 0], ["Al", "1d", 0, 0, 0.5]], "relaxed_in": "r²SCAN", "starting_structure": "a calculated one from the Open Quantum Materials Database"}, "values": {"unscreened_plasma_energy_of_free_electrons_eV": 4.88, "least_unscreened_plasma_energy_over_polarisations_eV": 4.63, "polarisation_of_plasmon_and_onset": "none, as they are those of the mean ε", "lowest_plasmon_eV": 13.18, "interband_onset_eV": null, "reflectance_percent": {"450 nm": 40, "550 nm": 43, "633 nm": 51, "650 nm": 53}, "permittivity_at_633_nm": {"ε1": -2.7, "ε2": 13}, "dip_in_reflectance": {"wavelength_nm": 400, "reflectance_percent": 38}, "interband_ε2": {"0.5 eV": 33, "0.75 eV": 25, "1 eV": 32, "1.25 eV": 26, "1.5 eV": 21, "2 eV": 12, "3 eV": 10, "5 eV": 11}, "plasmonic_quality_−ε1/ε2_at_633_nm": 0.22, "colour_CIELAB": {"L*": 72, "a*": 4, "b*": 5, "C*": 6}, "sunlight_absorbed_by_an_opaque_piece_percent": 45, "daylight_through_a_10_nm_film_percent": 37, "width_of_hyperbolic_range_eV": 0.0, "absorption_of_a_small_sphere_in_water_um2_per_um3": {"400 to 700 nm": 19, "700 to 1350 nm": 6.1}, "mean_interband_ε2_from_800_to_2500_nm": 27}, "ground_state": {"method": "r²SCAN", "program": "dft", "energy_above_hull_meV_per_atom": 89, "magnetic_order": "none"}, "notes_on_the_results": {"notes": ["The free electrons' plasma energy is 4.88 eV (5.0 across c and 4.6 along c). The mean ε₁ first rises through zero at 2.12 eV, but with an ε₂ of 11 that is too damped to count as a plasmon. The lowest zero that is sharp, or has little loss, is the plasmon at 13.18 eV.", "Up to 8 eV, the mean ε₂ of the transitions between bands has local peaks of 32 at 1.0 eV and 13 at 4.6 eV. It is already over 1 at 0.3 eV, the lowest energy that is looked at, so no onset is given. A clear window, in which it stays under 1 just above the plasmon, is looked for only where the plasmon lies under 5 eV.", "The absorption of a small sphere of it in water has no strong, clear peak between 0.5 and 5 eV, but rises to 44 μm² per μm³ by 5 eV. The sphere's plasmon needs ε₁ near −3.5 and a small ε₂.", "From 4.72 eV to 5.16 eV, ε₁ is negative for one polarisation and positive for another, and that is the widest of several such stretches. But to count as hyperbolic it has to be larger in size than ε₂ in both, and no such range is 0.05 eV wide. Within that stretch it comes nearest at 5.09 eV, where ε is −0.52 + 11i across c and 0.53 + 11i along c."]}, "run_times": {"this_property": ["r²SCAN single point with independent-particle optics (8 atoms, 400 k-points, 100-point k-mesh for the optics, 135 bands, k·p interpolation between the k-points): 90 s on 4 vCPUs (Intel Xeon)."]}}